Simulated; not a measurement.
{"formula": "Rh2ZrGa", "space_group": "Fm-3m", "property": "Bader charges", "method": {"name": "r²SCAN, with Bader's analysis of the density", "program": "our DFT code", "known_error": "In our tests on over 100 crystals, our DFT code's and VASP's mean charges of an element differed by 0.01 e in the median, and by about 0.3 e at most, in perchlorates, where our DFT code's match a calculation with all the electrons."}, "notes": ["A Bader charge is not an oxidation state: in a salt it's usually smaller, and in an alloy it also counts how the atoms share the space.", "Our own script averages the atoms' charges, and gives any maximum of the density on a bond between two like atoms of a non-metal or metalloid to those atoms.", "Electrons between the atoms, as in an electride, count as an atom's unless the density has a maximum there."], "caution": "The crystal's structure or ground state is in some doubt; see the notes after the results.", "structure": {"cell": {"a": 6.291}, "sites": [["Rh", "8c", 0.25, 0.25, 0.25], ["Zr", "4a", 0, 0, 0], ["Ga", "4b", 0.5, 0.5, 0.5]], "relaxed_in": "r²SCAN", "starting_structure": "a calculated one from the Materials Project"}, "values": {"mean_charges_e": {"Rh": -0.98, "Zr": 1.7, "Ga": 0.27}, "mean_basin_volumes_Å3": {"Rh": 18.4, "Zr": 12.2, "Ga": 13.3}}, "ground_state": {"method": "r²SCAN", "program": "our DFT code", "energy_above_hull_meV_per_atom": 40, "magnetic_order": "ferromagnetic", "kind_of_order_is_decided_in_this_method": false}, "notes_on_the_results": {"notes": ["The remaining notes are on the crystal's structure and ground state.", "The crystal lies 40 meV per atom above another structure of this formula, one from OQMD in space group I4/mmm.", "The magnetic order is undecided, since the lowest states are too close to rank with confidence. DFT often gives a metal weak moments that the real one lacks, so this one's may not be real."]}, "run_times": {"this_property": ["Our DFT code, r²SCAN single point with Bader charges (4 atoms, 15×15×15 k-mesh, spin-polarised): 47 s on 4 vCPUs (Intel Xeon)."]}}